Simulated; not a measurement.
{"property": "core-level binding energies and their shifts (XPS)", "surface": "bare RuAl(110)", "species": "pyrrole (pyrrole), adsorbed whole. 4 of its C are each bonded to 1 Ru of the surface; its N is bonded to 1 Al of the surface.", "structure_from": "r²SCAN+rVV10 in our DFT code relaxed it, after a search with a learned potential. It's the lowest structure found in which the adsorbate stays whole, and its reactions, which may lead lower, weren't searched for. In that functional it lies at -1.78 eV from the clean slab and the free adsorbate.", "series": ["Core levels after adsorption of aromatic rings on bare RuAl(110), changing the ring", "Core levels after adsorption of pyrrole on bare silicides and aluminides, changing the compound"], "slab": "The slab was cut from the bulk crystal, with 4 atomic layers. The lowest 2 are held at the bulk's places. Here its cell has 32 Ru, 32 Al, 4 C, N and 5 H in all, on 1.00 nm², which makes 1.00 of the added species per nm².", "definition": "A binding energy is the energy that takes one electron out of that atom's core shell, with the other electrons relaxed and the nuclei held, as in the main line of an X-ray photoelectron spectrum (XPS). It counts from the Fermi level. For a shift from a gas, the clean face's work function is added. A shift is this line less the other, so that a positive one is a higher binding energy. Its initial-state part is the change in the depth of the shell's Kohn–Sham level without a hole, and its final-state part is the rest, which is negative where the hole is better screened. Satellites, multiplets and vibrations are left out.", "method": "Plane-wave PAW DFT in VASP 6.6.1, in r²SCAN, RPBE and PBEsol, all on that one structure, with a cutoff of 450 eV, real-space projectors, Gaussian smearing of 0.15 eV, a Γ-centred 3×3 mesh, and the Coulomb kernel cut off across the vacuum. The PAW files are Ru, Al_GW, C, N_GW and H. Each energy is the difference of two self-consistent total energies, with and without the hole (ΔSCF). The hole is spherical and has no spin, and the rest of the core is frozen. The runs have no spin. The electron goes to the Fermi level. Our own classical correction, for a charge and its mirror image with the calculated dipole, takes out the repulsion of the hole's periodic images. Charges are Bader's, from critic2, and count the hole's own. They're only a rough guide to a shift, since a hole makes its atom's basin swell, and the border between two atoms of one element moves easily. So a species' gain of Bader electrons overstates what the hole draws from the slab, most of all where its atom is bonded to the surface. A bond here is a distance within about 0.4 Å of the sum of two covalent radii.", "scale": "The calculation gives only differences, so each functional is made to match one measured line of each element, which no shift depends on: N 1s at 405.52 eV in NH3 gas (as given by Jana and Herbert, 2023); C 1s at 290.84 eV in CH4 gas (as given by Wang and Chong, 2025); Ru 3d5/2 at 280 eV from the Fermi level in ruthenium (as given by the X-Ray Data Booklet); Al 2p3/2 at 72.7 eV from the Fermi level in aluminium (as given by Preobrajenski et al., 2021).", "known_errors": "Our lab check was on faces of metals, clean and with atoms or small molecules. r²SCAN missed 19 measured shifts of the substrate's own top atoms by 0.07 eV on average, or 20% of their mean size (RPBE by 0.06 eV and PBEsol by 0.06 eV), and by 0.1 at most, and had the right sign in 15 of the 15 of 0.2 eV or more. It missed 34 binding energies by 0.20 eV on average, or 0.05% (RPBE by 0.26 eV and PBEsol by 0.27 eV), and by 0.7 at most. In a change of those from one species or surface to another it missed by 0.29 eV, or 23% of the changes' mean size. That met our own marks. It had no case like this one, with such a species on this sort of substrate, so these values' errors may be larger. The scale of Ru and Al is set in a metallic crystal, and carries over to other materials less well. On such scales r²SCAN's binding energies of gases were off from measurements by -0.1 to +0.1 eV for Sn, -1.2 to -0.3 eV for Ti, -1.1 to -0.3 eV for Cr, +0.3 to +0.4 eV for Fe and +0.2 to +0.9 eV for Co (at most 0.3%), and no other element was tested. A distance between such a line and another element's has that error too, and shifts between like compounds should be surer. On the molecules by which we chose the PAW files, r²SCAN's shifts differed on average from those of all-electron PySCF, whose whole core relaxes, by 0.04 eV for N (1%; 8 molecules; 0.02 eV in the final-state part alone), 0.05 eV for C (1%; 10 molecules; 0.03 eV in the final-state part alone), 0.34 eV for Ru (5%; 3 molecules; 0.07 eV in the final-state part alone) and 0.15 eV for Al (6%; 6 molecules; 0.09 eV in the final-state part alone). In tests on Al, Cu or Ru, a line moved by 0.02 eV on average and 0.07 at most with the holes twice as far apart, at the same coverage (6 holes, in PBEsol); by 0.01 eV on average and 0.02 at most with a finer k-mesh (6 holes, in PBEsol); by 0.04 eV on average and 0.14 at most with a cutoff of 600 eV and exact projectors (6 holes, in r²SCAN). At the top of a tall species the holes' distance moved one by 0.11 eV. No thicker slab of a metal was tested. No shift of a surface species from a free molecule was checked against measurements, and such a one also has the error of the face's vacuum level. The lines are for this coverage, and include the field of the species in the other cells. In three PBEsol tests outside metals, a quarter of the coverage moved a line by 0.14 to 0.37 eV, or 14 to 27% of the species' change to the vacuum level. A line also depends on its structure: bonds 0.02 Å shorter moved one molecule's Hf 4f by 0.22 eV.", "substrate": {"about": "Its own lines are of a hole in a supercell of 128 atoms of the bulk crystal, at the slab's calculated lattice. The scales' crystals have lattices of their own, so even a pure metal's line can differ a little from the one that sets its scale.", "binding_energy_eV": {"Ru 3d5/2": {"r²SCAN": 278.67, "RPBE": 278.71, "PBEsol": 278.68}, "Al 2p3/2": {"r²SCAN": 71.62, "RPBE": 71.71, "PBEsol": 71.67}}, "clean_face's_work_function_eV": {"r²SCAN": 4.75, "RPBE": 4.58, "PBEsol": 4.8}, "work_function_with_the_species_in_r²SCAN_eV": 3.77}, "lines": [{"line": "N 1s", "atom": "N1", "which_is": "N in pyrrole, bonded to H and 2 C, and to Al of the surface", "atoms_like_it_with_itself": 1, "bond_lengths_ang": {"H": [1.02], "C": [1.48, 1.48], "surface Al": [2.03]}, "height_over_the_clean_face's_outermost_heavy_atom_ang": 2.0, "binding_energy_eV": {"r²SCAN": 399.62, "RPBE": 399.64, "PBEsol": 399.72}, "shifts": [{"from": "free pyrrole's N bonded to H and 2 C", "eV": {"r²SCAN": -1.81, "RPBE": -1.87, "PBEsol": -1.72}, "initial-state_part_in_r²SCAN_eV": 1.04, "final-state_part_in_r²SCAN_eV": -2.85}], "in_r²SCAN": {"bader_charge_without_and_with_the_hole_e": [-1.32, -1.26], "species'_gain_of_bader_electrons_with_the_hole": 0.66, "correction_for_the_hole's_images_already_included_eV": -0.01}}, {"line": "C 1s", "atom": "C2", "which_is": "C in pyrrole, bonded to H, C and N, and to Ru of the surface", "atoms_like_it_with_itself": 2, "bond_lengths_ang": {"H": [1.08], "C": [1.43], "N": [1.48], "surface Ru": [2.17]}, "height_over_the_clean_face's_outermost_heavy_atom_ang": 2.1, "binding_energy_eV": {"r²SCAN": 284.9, "RPBE": 284.93, "PBEsol": 285.04}, "shifts": [{"from": "free pyrrole's C bonded to H, N and C", "eV": {"r²SCAN": -1.11, "RPBE": -1.16, "PBEsol": -1.0}, "initial-state_part_in_r²SCAN_eV": 1.81, "final-state_part_in_r²SCAN_eV": -2.92}], "in_r²SCAN": {"bader_charge_without_and_with_the_hole_e": [0.07, -0.84], "species'_gain_of_bader_electrons_with_the_hole": 0.8, "correction_for_the_hole's_images_already_included_eV": -0.01}}, {"line": "C 1s", "atom": "C3", "which_is": "C in pyrrole, bonded to H and 2 C, and to Ru of the surface", "atoms_like_it_with_itself": 2, "bond_lengths_ang": {"H": [1.08], "C": [1.43, 1.48], "surface Ru": [2.2]}, "height_over_the_clean_face's_outermost_heavy_atom_ang": 2.2, "binding_energy_eV": {"r²SCAN": 284.1, "RPBE": 284.15, "PBEsol": 284.26}, "shifts": [{"from": "free pyrrole's C bonded to H and 2 C", "eV": {"r²SCAN": -1.04, "RPBE": -1.08, "PBEsol": -0.93}, "initial-state_part_in_r²SCAN_eV": 2.03, "final-state_part_in_r²SCAN_eV": -3.07}], "in_r²SCAN": {"bader_charge_without_and_with_the_hole_e": [-0.15, -1.18], "species'_gain_of_bader_electrons_with_the_hole": 0.83, "correction_for_the_hole's_images_already_included_eV": -0.01}}, {"line": "Ru 3d5/2", "atom": "Ru4", "which_is": "surface Ru bonded to 6 Al and 4 Ru, and to 2 C of the species", "atoms_like_it_with_itself": 2, "bond_lengths_ang": {"Al": [2.53, 2.58, 2.59, 2.64, 2.66, 2.69], "Ru": [2.96, 3.01, 3.06, 3.08], "species C": [2.17, 2.21]}, "height_over_the_clean_face's_outermost_heavy_atom_ang": 0.1, "binding_energy_eV": {"r²SCAN": 278.92, "RPBE": 278.96, "PBEsol": 278.92}, "shifts": [{"from": "the substrate's own line", "eV": {"r²SCAN": 0.26, "RPBE": 0.25, "PBEsol": 0.24}, "initial-state_part_in_r²SCAN_eV": 0.19, "final-state_part_in_r²SCAN_eV": 0.07}], "in_r²SCAN": {"bader_charge_without_and_with_the_hole_e": [-1.45, -1.36], "correction_for_the_hole's_images_already_included_eV": 0.0}}, {"line": "Al 2p3/2", "atom": "Al5", "which_is": "surface Al bonded to 6 Ru and 4 Al, and to N of the species", "atoms_like_it_with_itself": 1, "bond_lengths_ang": {"Ru": [2.57, 2.58, 2.59, 2.6, 2.66, 2.66], "Al": [2.95, 2.95, 2.99, 3.0], "species N": [2.03]}, "height_over_the_clean_face's_outermost_heavy_atom_ang": 0.0, "binding_energy_eV": {"r²SCAN": 72.27, "RPBE": 72.32, "PBEsol": 72.28}, "shifts": [{"from": "the substrate's own line", "eV": {"r²SCAN": 0.65, "RPBE": 0.62, "PBEsol": 0.61}, "initial-state_part_in_r²SCAN_eV": 0.71, "final-state_part_in_r²SCAN_eV": -0.06}], "in_r²SCAN": {"bader_charge_without_and_with_the_hole_e": [1.98, 0.74], "correction_for_the_hole's_images_already_included_eV": 0.0}}], "agreement_of_the_functionals": {"shifts_whose_sign_they_agree_on": 5, "shifts_whose_sign_they_disagree_on": 0, "their_mean_span": "0.10 eV, or 11% of the shifts' mean size"}, "clean_face's_top_atoms'_binding_energies_in_r²SCAN_eV": ["Ru bonded to 6 Al and 4 Ru, 0.0 Å deep: 278.53", "Al bonded to 6 Ru and 4 Al, 0.0 Å deep: 71.71", "Al bonded to 8 Ru and 6 Al, 2.1 Å deep: 71.68", "Ru bonded to 8 Al and 6 Ru, 2.1 Å deep: 278.81"], "structure": {"about": "In Å, with z along the outward normal. The atoms with lines are numbered, and the rest of the species and the slab's nearest atoms follow.", "cell_ang": [[11.907, 0.0, 0.0], [-5.954, 8.42, 0.0], [0.0, 0.0, 20.0]], "atoms": ["N1 0.00 0.00 0.00", "C2 -1.19 0.88 0.03", "C3 -0.75 2.24 0.14", "Ru4 1.50 1.85 -1.89", "Al5 0.00 -0.34 -2.00", "C 0.73 2.24 0.14", "C 1.19 0.89 0.03", "H -1.31 3.00 0.66", "H 1.29 3.01 0.66", "H 2.03 0.49 0.58", "H 0.00 -0.70 0.73", "H -2.03 0.48 0.58", "Ru -1.51 1.84 -1.89", "Al 2.96 3.91 -2.06", "Ru 1.47 -0.29 -4.11", "Ru -1.47 -0.30 -4.11", "Al 2.95 -0.29 -2.06", "Ru 1.48 -2.47 -2.08", "Al -0.01 3.95 -2.10", "Ru -1.48 -2.47 -2.08", "Al 0.00 1.82 -4.06", "Al 2.95 1.82 -4.15", "Al -2.95 -0.30 -2.06", "Ru 4.45 1.80 -2.06", "Al 0.00 -2.41 -4.16", "Ru 1.48 3.93 -4.15", "Al -2.97 3.91 -2.06"]}, "run_times": ["the ground state of a slab in VASP, in PBEsol and then RPBE and then r²SCAN (74 atoms): 1,439 s on 16 vCPUs (AMD EPYC).", "a core hole of a slab in VASP, in PBEsol and then RPBE and then r²SCAN, 5 runs (74 atoms): 719 to 1,478 s each on 16 vCPUs (AMD EPYC)."]}